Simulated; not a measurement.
{"formula": "Ba2YInSe5", "space_group": "Cmc2_1", "property": "an insulator's optical gap, which is its quasiparticle gap less the exciton's binding", "method": {"name": "G₀W₀ with the Wannier–Mott model, starting from the crystal as relaxed in r²SCAN+rVV10", "program": "dft", "as_run": ["Optical gap by G₀W₀, with the Wannier–Mott model in place of the Bethe–Salpeter equation, in the DFT code, from r²SCAN's states on its structure from r²SCAN+rVV10. Spin–orbit coupling, phonons and the ions' screening are left out."], "by_quantity": ["optical gap: G₀W₀ and the Wannier–Mott model, for the lowest exciton, which may be dark or indirect; with the binding by the Wannier–Mott model"], "in_general": "The lowest singlet exciton's binding energy is taken off G₀W₀'s gap from r²SCAN, which copper can make 1 eV too low. Spin–orbit coupling, phonons and the ions' screening are left out. The result missed 45 measured optical gaps above 3 eV by 0.4 eV on average, against HSE06's 0.8. It was 0.3 eV too high in d⁰ and f⁰ oxides under 5 eV, probably partly because our basis is incomplete, and averaged 0.3 too low above 5 eV. The DFT code calculates the quasiparticle levels and solves the equation. Our own scripts extrapolate both in k-points and basis, subtract the binding from the gap, and use the Wannier–Mott formula for an exciton that is too wide.", "caveats": ["No parameter was fitted to measurement, but r²SCAN is G₀W₀'s usual start here because it came nearest to measured gaps in tests, which may have included this crystal."]}, "notes": ["Optical gap by G₀W₀, with the Wannier–Mott model in place of the Bethe–Salpeter equation, in the DFT code, from r²SCAN's states on its structure from r²SCAN+rVV10. Spin–orbit coupling, phonons and the ions' screening are left out."], "values": {"optical_gap_by_G₀W₀_and_the_Wannier–Mott_model_in_eV": "2.46 (with the binding by the Wannier–Mott model)", "energy_of_the_lowest_direct_exciton_by_G₀W₀_and_the_Wannier–Mott_model_in_eV": 2.46, "excess_of_the_least_direct_gap_over_the_band_gap_by_G₀W₀_before_the_exciton_in_eV": 0, "binding_energy_of_the_exciton_that_the_optical_gap_counts_in_eV": "0.06 (by the Wannier–Mott model)", "band_gap_by_G₀W₀_before_the_exciton_in_eV": 2.52, "is_found_to_have_a_dark_or_weak_lowest_exciton_with_no_bright_line_within_0.4_eV_(counted_as_no_if_its_brightness_isn't_calculated)": false}, "structure": {"cell": {"a": 4.27, "b": 18.811, "c": 13.322}, "sites": [["Ba", "4a", 0, 0.1172, 0], ["Ba", "4a", 0, 0.1325, 0.3679], ["Y", "4a", 0, 0.2107, 0.6639], ["In", "4a", 0, 0.4482, 0.2449], ["Se", "4a", 0, 0.05, 0.6314], ["Se", "4a", 0, 0.291, 0.0238], ["Se", "4a", 0, 0.3129, 0.3127], ["Se", "4a", 0, 0.3568, 0.6813], ["Se", "4a", 0, 0.4948, 0.9163]], "relaxed_in": "r²SCAN+rVV10", "starting_structure": "a measured one from the Crystallography Open Database"}, "notes_on_the_results": {"notes": ["Band gap by G₀W₀: 2.52 eV, direct, at Γ.", "The bands' curvature at r²SCAN's least direct gap suggests an exciton with a radius of 19 Å, too wide for the equation's k-meshes, so the equation wasn't tried. The Wannier–Mott model stands in, with r²SCAN's masses and an electronic permittivity of 6.10 by perturbation theory. It gives a binding energy of 0.06 eV. The exciton's brightness isn't calculated.", "Optical gap: 2.46 eV, with a numerical error of about 0.07 eV.", "Spin–orbit coupling narrows r²SCAN's gap by 0.10 eV, which isn't included."], "on_the_method": {"caveats": ["The bands' curvature at r²SCAN's least direct gap suggests an exciton with a radius of 19 Å, too wide for the equation's k-meshes, so the equation wasn't tried. The Wannier–Mott model stands in, with r²SCAN's masses and an electronic permittivity of 6.10 by perturbation theory. It gives a binding energy of 0.06 eV."], "uncertainty_of_the_calculation": {"optical gap": "0.07 eV"}}}, "run_times": {"this_calculation": ["G₀W₀@r²SCAN quasiparticle energies with their ground state, 3 runs (18 atoms): from 87 s (3 k-points, 1,339 bands, 100 eV screening cutoff) to 2.6 min (5 k-points, 1,339 bands, 100 eV screening cutoff) on 4 vCPUs (AMD EPYC), summing to 6.5 min.", "G₀W₀@r²SCAN quasiparticle energies with their ground state, 2 runs (18 atoms): 2.5 min (3 k-points, 2,707 bands, 165 eV screening cutoff) and 2.5 min (10 k-points, 1,339 bands, 100 eV screening cutoff) on 16 vCPUs.", "G₀W₀@r²SCAN quasiparticle energies with their ground state (18 atoms, 3 k-points, 5,225 bands, 260 eV screening cutoff): 4.3 min on 60 vCPUs (AMD EPYC).", "r²SCAN+rVV10 single point with band energies (18 atoms, 20 k-points, bands at 3 k-points): 22 s on 4 vCPUs (AMD EPYC).", "r²SCAN single point, 2 runs (18 atoms): 20 s (20 k-points) and 53 s (80 k-points) on 4 vCPUs (AMD EPYC).", "r²SCAN single point with band energies, 2 runs (18 atoms): 21 s (20 k-points, bands at 48 k-points) and 58 s (80 k-points, bands at 53 k-points) on 16 vCPUs (AMD EPYC).", "r²SCAN single point with band energies (18 atoms, 20 k-points, bands at 4 k-points): 43 s on 4 vCPUs (AMD EPYC).", "r²SCAN DFPT permittivity and Born charges with their ground state (18 atoms, 81 k-points, 864-point k-mesh for the field's response in a reduced basis): 7.9 min on 32 vCPUs (AMD EPYC).", "r²SCAN+SOC single point with band energies (18 atoms, 20 k-points, with a search for the band edges over many further k-points): 62 s on 16 vCPUs (AMD EPYC).", "Together these used 11 vCPU-hours."]}}